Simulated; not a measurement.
{"formula": "MgMnSn4", "space_group": "I4/mcm", "property": "magnetic ground state among collinear orders", "method": {"name": "r²SCAN", "program": "dft", "known_error": "On metals of V to Ni other than oxides and halides in our tests, it told rightly whether a magnet has a net moment or is an antiferromagnet in 82 of 96, made strong magnets' net moments 14% too large on average, and gave moments to 13 of 22 that have no magnetic order. Its competing phases and elements may have used any of our builds. Put on one zero, their energies agreed within 0.13 meV per atom in nine of ten, but about one magnetic run in fifty ended in another state."}, "notes": ["The moments are spins alone, and a site's is that within a sphere whose radius is about 0.4 of its atom's shortest bond.", "The values with spin–orbit coupling rest on a further run, with no atom moved and the spins started along c. All the others leave it out.", "r²SCAN puts grey tin, the reference for Sn, about 0.1 eV per atom too far below white tin, the metal (against the real difference in Mehl et al., arXiv:2010.07168). So a metal's formation energy can be about 0.1 eV too high for each Sn atom, as our fit to measured intermetallics also finds, with a wide scatter. That changes its energy above the hull only where elemental Sn is a competing phase.", "Plain r²SCAN's moments in the antiferromagnetic metals that we tested were about right where the measured ones are large, but 1 to 2 μB too high where those are about 2 μB or less. Plain r²SCAN also gives moments, small or large, to many metals that have no magnetic order."], "caution": "Some of these results are doubtful; see the notes after them.", "values": {"magnetic_order": "antiferromagnetic", "kind_of_order_is_decided_in_this_method": true, "net_moment_μB_per_formula_unit": 0.0, "site_moments_μB": {"Mn": [3.63, -3.63]}, "with_spin_orbit": {"sizes_of_spin_moments_μB": {"Mn": 3.64}}, "without_it_on_the_same_k_points": {"sizes_of_spin_moments_μB": {"Mn": 3.64}}, "list_of_orders": [{"order": "the ground state's order (spins opposed in all of the Mn–Mn pairs at 4.88 Å and all at 5.90 Å)", "energy_meV_per_magnetic_atom": -124}, {"order": "spins opposed in all of the Mn–Mn pairs at 4.88 Å and none at 5.90 Å", "energy_meV_per_magnetic_atom": -115}, {"order": "spins opposed in half of the Mn–Mn pairs at 4.88 Å and none at 5.90 Å", "energy_meV_per_magnetic_atom": -95}, {"order": "spins opposed in half of the Mn–Mn pairs at 4.88 Å and all at 5.90 Å", "energy_meV_per_magnetic_atom": -93}, {"order": "parallel spins", "energy_meV_per_magnetic_atom": 0}]}, "structure": {"cell": {"a": 6.87, "c": 11.763}, "sites": [["Mg", "4c", 0, 0, 0], ["Mn", "4a", 0, 0, 0.25], ["Sn", "16l", 0.1572, 0.6572, 0.1386]], "relaxed_in": "r²SCAN", "starting_structure": "a calculated one from the Alexandria database"}, "ground_state": {"method": "r²SCAN", "program": "dft", "energy_above_hull_meV_per_atom": 90}, "notes_on_the_results": {"notes": ["By their coarse meshes of k-points, the list's energies can be several meV off.", "Spins are opposed in all of the Mn–Mn pairs at 4.86 Å and in all at 5.88 Å. The spins form alternating (101) layers, 3.0 Å apart.", "This is the lowest state found from seven collinear starts. The list's distances and energies, per Mn, are from rougher runs with fewer k-points, on the structure relaxed from parallel spins. With the two compared states relaxed and with the full k-points, this state lies 138 meV per Mn below parallel spins. The list leaves out further states, from −59 up."]}}